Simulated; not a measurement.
{"formula": "PdAu", "space_group": "Pmma", "property": "plasma frequency and Fermi velocity", "method": {"name": "r²SCAN", "program": "The DFT code and BoltzTraP2 26.3.1", "known_error": "In our tests on 28 metals, its plasma frequencies missed the measured ones by 13% in the median and were mostly too high, most of all in the magnets Fe and FeSn, at 1.7 and 2.6 times the measured."}, "notes": ["BoltzTraP2 interpolated the bands from 1260 irreducible k-points. The sums over the Fermi surface are at 300 K, without spin–orbit coupling. The plasma frequency is Drude's, unscreened. All electrons are taken to have one mean free path λ, which isn't calculated. Correlations that make electrons heavier are left out."], "caution": "The crystal's structure or ground state is in some doubt; see the notes after the results.", "values": {"plasma_frequency_eV": 5.49, "rms_fermi_velocity_1e5_m_per_s": 5.68, "resistivity_times_mean_free_path_1e-16_ohm_m2": 11.8, "lowest_plasma_frequency_eV": 4.96, "highest_plasma_frequency_eV": 6.27, "resistivity_times_mean_free_path_along_best_axis_1e-16_ohm_m2": 8.15, "resistivity_times_mean_free_path_along_worst_axis_1e-16_ohm_m2": 16.1}, "structure": {"cell": {"a": 4.71, "b": 2.846, "c": 4.844}, "sites": [["Pd", "2e", 0.25, 0, 0.1764], ["Au", "2f", 0.25, 0.5, 0.6795]], "relaxed_in": "r²SCAN", "starting_structure": "a calculated one from the Alexandria database"}, "ground_state": {"method": "r²SCAN", "program": "dft", "energy_above_hull_meV_per_atom": 28, "magnetic_order": "none"}, "notes_on_the_results": {"notes": ["The plasma frequency is 6.27 eV along b, 5.15 along c and 4.96 along a, with a root mean square of 5.49. On their own k-mesh, these sums have 0.58 states per eV and atom at the Fermi level.", "The resistivity times λ is 8.15 × 10⁻¹⁶ Ω m² along b, 14.6 along a and 16.1 along c, with a harmonic mean of 11.8.", "The remaining notes are on the crystal's structure and ground state.", "The crystal lies 28 meV per atom above another structure of this formula, one from our own calculations in space group I4_1/amd."]}, "run_times": {"this_property": ["r²SCAN single point with band energies, 4 runs (4 atoms, 648 k-points): from 13 s (bands at 192 k-points) to 16 s (bands at 320 k-points) on 4 vCPUs (AMD EPYC), summing to 58 s.", "r²SCAN single point with band energies (4 atoms, 648 k-points, bands at 1,260 k-points): 9 s on 16 vCPUs (AMD EPYC).", "BoltzTraP2, band interpolation and Boltzmann transport, 3 runs (4 atoms, 8 bands): from 17 s (192 irreducible k-points) to 23 s (1,260 irreducible k-points) on 4 vCPUs (AMD EPYC), summing to 57 s.", "Together these used 10 vCPU-minutes."]}}